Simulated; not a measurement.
{"formula": "BiCrO4F", "space_group": "C2/m", "property": "surface energy and band edges", "of": {"face": "(1 1 0)", "termination": "half a plane of O, with half a plane of O at 0.16 Å and Cr at 0.97 Å beneath it as cut"}, "method": {"name": "r²SCAN on a slab, with HSE06 for the band edges that are marked so", "program": "dft", "known_error": "In our tests on ten faces, ionisation energies were on average 0.4 eV off in HSE06 and 0.8 in r²SCAN, and up to 1.1 and 1.7 too low (MgO), and seven faces' affinities 0.3 and 0.4 eV off on average, and up to 0.9 and 1.2; the surface energy is untested."}, "notes": ["The band edges are the crystal's own, and leave out the face's states in the gap.", "The cut isn't flat, but goes round some atoms.", "The cut breaks 10.1 Bi–O (2.33 to 2.53 Å) bonds per nm², for the two new faces together.", "The slab is bare and stoichiometric. A learned potential (PET-OMat) chose its cut and starting positions, from which r²SCAN relaxed it, with its middle held. A reconstruction may have been missed."], "structure": {"cell": {"a": 9.503, "b": 7.255, "c": 6.776, "beta": 106.58}, "sites": [["Bi", "4i", 0.2037, 0, 0.1262], ["Cr", "4i", 0.3495, 0, 0.7166], ["O", "4i", 0.2476, 0, 0.4778], ["O", "4i", 0.4801, 0, 0.2741], ["O", "8j", 0.1885, 0.3193, 0.1558], ["F", "4i", 0.0143, 0, 0.8213]], "relaxed_in": "r²SCAN", "starting_structure": "a calculated one from the Alexandria database", "slab": {"atoms": 42, "thickness_A": 17.0, "surface_cell": {"a": 5.98, "b": 6.78, "gamma": 103.1}}}, "values": {"surface_energy_J_per_m2": 0.45, "ionisation_energy_eV": 8.54, "electron_affinity_eV": 6.08, "ionisation_energy_hse06_eV": 9.1, "electron_affinity_hse06_eV": 5.73, "gap_at_face_eV": 2.0, "filled_surface_states_above_valence_top_eV": 0.46, "tensile_surface_stress_averaged_over_directions_N_per_m": 1.0, "outer_atoms_move_out_from_slab_middle_A": {"O": -0.03}}, "ground_state": {"method": "r²SCAN", "program": "dft", "energy_above_hull_meV_per_atom": 0, "magnetic_order": "none"}, "notes_on_the_results": {"notes": ["The values leave out spin–orbit coupling, which takes the crystal's gap from 2.46 to 2.39 eV, and can move both band edges.", "Another cut of this face gives 0.4 J/m².", "The remaining notes are on the crystal's structure and ground state.", "Without spin–orbit coupling, a wide gap in r²SCAN of an oxide of Bi is typically within about 10% of the measured edge of absorption."]}, "run_times": {"this_property": ["The learned potential PET-OMat, first guess at the structure, which DFT may not use (14 atoms): 11 s on 4 vCPUs (AMD EPYC).", "The learned potential PET-OMat, screening and relaxations of candidate slabs, 3 runs (at most 128 atoms): from 68 s (1 face) to 15 min (12 faces) on 16 vCPUs (AMD EPYC), summing to 19 min.", "r²SCAN relaxation in a fixed cell, 8 runs (9 k-points, cell with vacuum): from 16 s (28 atoms, 7 steps) to 57 s (42 atoms, 10 steps) on 16 vCPUs (Intel Xeon), summing to 5.5 min.", "r²SCAN single point, 7 runs (cell with vacuum): from 13 s (70 atoms, 9 k-points) to 38 s (42 atoms, 12 k-points) on 16 vCPUs, summing to 2.4 min.", "r²SCAN single point, 8 runs: from 7 s (14 atoms, 54 k-points) to 40 s (28 atoms, 6 k-points, cell with vacuum) on 4 vCPUs, summing to 3.3 min.", "r²SCAN single point with band energies, 4 runs (cell with vacuum): from 41 s (42 atoms, 12 k-points, bands at 29 k-points) to 64 s (42 atoms, 16 k-points, bands at 24 k-points) on 16 vCPUs (Intel Xeon), summing to 3.6 min.", "r²SCAN single point with band energies, 2 runs (14 atoms, bands at 1 k-point): 5 s (48 k-points) and 5 s (45 k-points) on 4 vCPUs (AMD EPYC).", "HSE06 single point with band energies (14 atoms, 48 k-points, bands at 4 k-points): 27 s on 16 vCPUs (Intel Xeon).", "HSE06 single point, 4 runs (cell with vacuum): from 27 s to 39 s (both of those: 28 atoms, 6 k-points) on 16 vCPUs (Intel Xeon), summing to 2.3 min.", "Together these used 9.1 vCPU-hours.", "These runs were for 4 cuts of its faces together."]}}